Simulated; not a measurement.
{"formula": "Co2PdNb4Se12", "space_group": "C2/m", "property": "surface energy and work function", "of": {"face": "(2 0 -1)", "termination": "Se, with Se at 0.16 Å and Se at 0.52 Å beneath it as cut"}, "method": {"name": "r²SCAN+rVV10 on a slab", "program": "dft", "known_error": "In our r²SCAN tests, work functions were 0.2 eV too low on average and up to 0.7 (37 faces of 16 crystals), and five elements' mean surface energies within 21% of measurement; compounds' are untested."}, "notes": ["The surface stress is rough: in our test on one face of a metal, it went from 0.8 to 1.9 N/m with the mesh and the thickness.", "Layers, chains or molecules can stay where the learned potential left them, with forces under the limit, so the outer atoms' moves are unsure.", "The cut breaks no bond between nearest neighbours.", "The slab is bare and stoichiometric. A learned potential (PET-OMat) chose its cut and starting positions, from which r²SCAN+rVV10 relaxed it. A reconstruction may have been missed, and no other thickness was tried."], "caution": "The crystal's structure or ground state is in some doubt; see the notes after the results.", "values": {"surface_energy_J_per_m2": 0.19, "cleavage_energy_meV_per_A2": 23.8, "work_function_eV": 5.49, "tensile_surface_stress_averaged_over_directions_N_per_m": 0.3, "outer_atoms_move_out_from_slab_middle_A": {"Se": 0.03}}, "structure": {"cell": {"a": 13.027, "b": 3.409, "c": 19.236, "beta": 108.44}, "sites": [["Co", "4i", 0.2287, 0, 0.2828], ["Pd", "2a", 0, 0, 0], ["Nb", "4i", 0.2579, 0, 0.5947], ["Nb", "4i", 0.3784, 0, 0.8503], ["Se", "4i", 0.0369, 0, 0.8831], ["Se", "4i", 0.1284, 0, 0.453], ["Se", "4i", 0.1926, 0, 0.0733], ["Se", "4i", 0.1868, 0, 0.7648], ["Se", "4i", 0.378, 0, 0.3902], ["Se", "4i", 0.4019, 0, 0.7193]], "relaxed_in": "r²SCAN+rVV10", "starting_structure": "a calculated one from the Materials Project", "slab": {"atoms": 38, "thickness_A": 13.0, "surface_cell": {"a": 3.41, "b": 18.33, "gamma": 84.7}}}, "ground_state": {"method": "r²SCAN+rVV10", "program": "dft", "energy_above_hull_meV_per_atom": 0, "magnetic_order": "none"}, "notes_on_the_results": {"notes": ["The remaining notes are on the crystal's structure and ground state.", "The ground state's bands, in r²SCAN+rVV10, touch or overlap only slightly, and that functional can close a real gap."]}, "run_times": {"this_property": ["The learned potential PET-OMat, first guess at the structure, which DFT may not use (19 atoms): 12 s on 4 vCPUs (AMD EPYC).", "The learned potential PET-OMat, screening and relaxations of candidate slabs, 4 runs: from 10 s (at most 128 atoms) to 4.8 min (at most 112 atoms, 15 faces) on 16 vCPUs (AMD EPYC), summing to 8.6 min.", "r²SCAN+rVV10 relaxation in a fixed cell, 3 runs (cell with vacuum): from 80 s (38 atoms, 22 k-points, 7 steps) to 4.4 min (76 atoms, 11 k-points, 7 steps) on 16 vCPUs (AMD EPYC), summing to 7.2 min.", "r²SCAN+rVV10 single point, 6 runs: from 58 s (38 atoms, 48 k-points, cell with vacuum) to 4.2 min (76 atoms, 32 k-points, cell with vacuum) on 16 vCPUs (AMD EPYC), summing to 11 min.", "r²SCAN+rVV10 single point with band energies (38 atoms, 48 k-points, bands at 16 k-points, cell with vacuum): 1.8 min on 16 vCPUs (AMD EPYC).", "Together these used 7.5 vCPU-hours.", "These runs were for 3 cuts of its faces together."]}}